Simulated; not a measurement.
{"formula": "SbAsP2", "space_group": "R3m", "property": "optical response and colour of a metal", "method": {"name": "r²SCAN+rVV10", "program": "dft", "known_error": "In our tests on 21 metals, its reflectance near 633 nm missed the measured one by 4 percentage points in the median, but by 19 to 28 in copper, TiN and AuAl₂, and in an earlier test by 38 in VN."}, "notes": ["The spectrum is that of independent particles, without local fields or spin–orbit coupling. The free electrons' damping isn't calculated, but taken as 0.1 eV. The transitions between bands are smeared by 0.1 eV, and their lifetimes, which would smooth peaks and dips, are left out.", "A reflectance is a flat surface's at normal incidence, and the colour is that of its mirror reflection in daylight. They and ε are means over polarisations. The film is free-standing and has that mean ε, and the sunlight is AM1.5G. The sphere is far smaller than the wavelength, and a value for a range is a mean over photon energy. The dip is the lowest clear local minimum from 390 to 750 nm, and its place is only rough.", "Local fields would change ε most for light polarised perpendicular to its layers.", "The lowest plasmon is taken as the first energy at which ε₁ rises through zero with an ε₂ under 2, or under 5 if that zero is sharp. The strongest peak of energy loss can lie far higher. Over 8 eV ε₁ often grazes zero, so the plasmon can be many eV wide, and another zero could have counted. Its energy hasn't been tested against measurement."], "values": {"unscreened_plasma_energy_of_free_electrons_eV": 2.36, "least_unscreened_plasma_energy_over_polarisations_eV": 1.92, "polarisation_of_plasmon_and_onset": "across c", "lowest_plasmon_eV": 18.04, "interband_onset_eV": 0.33, "reflectance_percent": {"450 nm": 53, "550 nm": 55, "633 nm": 50, "650 nm": 49}, "permittivity_at_633_nm": {"ε1": 22, "ε2": 21}, "dip_in_reflectance": {"wavelength_nm": 720, "reflectance_percent": 48}, "interband_ε2": {"0.5 eV": 8.7, "0.75 eV": 15, "1 eV": 15, "1.25 eV": 23, "1.5 eV": 19, "2 eV": 22, "3 eV": 23, "5 eV": 9.5}, "colour_CIELAB": {"L*": 78, "a*": -3, "b*": 1, "C*": 3}, "sunlight_absorbed_by_an_opaque_piece_percent": 49, "daylight_through_a_10_nm_film_percent": 14, "width_of_hyperbolic_range_eV": 0.0, "absorption_of_a_small_sphere_in_water_um2_per_um3": {"400 to 700 nm": 7.3, "700 to 1350 nm": 2.9}, "mean_interband_ε2_from_800_to_2500_nm": 17}, "structure": {"cell": {"a": 3.673, "c": 23.057}, "sites": [["Sb", "3a", 0, 0, 0], ["As", "3a", 0, 0, 0.1952], ["P", "3a", 0, 0, 0.4761], ["P", "3a", 0, 0, 0.7291]], "relaxed_in": "r²SCAN+rVV10", "starting_structure": "a calculated one from the Alexandria database"}, "ground_state": {"method": "r²SCAN+rVV10", "program": "dft", "energy_above_hull_meV_per_atom": 117, "magnetic_order": "none"}, "notes_on_the_results": {"notes": ["The free electrons' plasma energy is 2.36 eV (2.6 across c and 1.9 along c). The plasmon is given for light polarised across c, where the crystal conducts best. That polarisation's ε₁ first rises through zero at 0.37 eV, but with an ε₂ of 14 that is too damped to count as a plasmon. The lowest zero that is sharp, or has little loss, is the plasmon at 18.04 eV.", "Up to 8 eV, the mean ε₂ of the transitions between bands has local peaks of 23 at 1.3 eV, 31 at 2.3 eV and 27 at 3.2 eV. For light polarised across c, the ε₂ of the transitions between bands first reaches 1 at 0.33 eV. A clear window, in which it stays under 1 just above the plasmon, is looked for only where the plasmon lies under 5 eV.", "At 633 nm, by axis, ε is 26 + 25i across c and 15 + 14i along c. Depending on the polarisation, it reflects 54% across c and 43% along c, a contrast of 10 points by the unrounded values.", "The absorption of a small sphere of it in water has no strong, clear peak between 0.5 and 5 eV, but rises to 50 μm² per μm³ by 5 eV. The sphere's plasmon needs ε₁ near −3.5 and a small ε₂.", "From 3.19 eV to 3.74 eV, ε₁ is negative for one polarisation and positive for another. But to count as hyperbolic it has to be larger in size than ε₂ in both, and no such range is 0.05 eV wide. Within that stretch it comes nearest at 3.57 eV, where ε is −6.2 + 25i across c and 6.9 + 27i along c."]}, "run_times": {"this_property": ["r²SCAN+rVV10 single point with independent-particle optics (4 atoms, 722 k-points, 361-point k-mesh for the optics, 47 bands, k·p interpolation between the k-points): 37 s on 4 vCPUs (Intel Xeon)."]}}